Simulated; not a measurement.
{"title": "The residual resistivity of ZrN (rock salt) with O on sites of N, 12.0 for each 100 of all its sites, which is 24% of its N sites", "composition, at.%": {"Zr": 50.0, "N": 38.0, "O": 12.0}, "the perfect crystal": "ZrN (rock salt), Fm-3m (225)", "series": ["The residual resistivity of ZrN (rock salt) with O on sites of N", "The residual resistivity of ZrN (rock salt) with defects, about 12 for each 100 of all the crystal's sites", "The residual resistivity of nitrides with O on sites of N, about 12 for each 100 of all the crystal's sites"], "method": "The Kubo–Greenwood formula, summed by our own script on the levels and velocities of plane-wave PAW DFT in VASP 6.6.1, in r²SCAN, PBEsol and LDA, all on structures that PBEsol relaxed at 520 eV on 2×2×2 k-points. Each method has one self-consistent run on each cell, on 8 other inequivalent k-points, at 400 eV, with a Gaussian smearing of 0.1 eV and the PBE PAW datasets N, O and Zr_sv. The runs have no spin, and no moments were tried. A periodic cell conducts perfectly by itself, so each one's conductivity, as a mean over directions, was summed with an added scattering rate η of 0.1 to 0.5 eV (a Lorentzian's half width), and fitted to 1/(ρ + aη) + cη. The result is the cells' mean ρ, and the extrapolation is our own. The atoms are at rest, so it leaves out phonons, as well as grain boundaries, surfaces, spin–orbit coupling and localisation beyond the cell.", "structures found by": "Three supercells of different shapes each had 104 Zr and 104 N sites. In each, 25 random N atoms were replaced by O. Each cell was shaken and relaxed on the learned potential PET-MAD, and PBEsol then relaxed its atoms and its cell. The disorder is frozen in, and wasn't annealed. We didn't calculate whether the crystal would hold so much, or would hold it in this form, so a real film may instead have other defects, clusters or a second phase.", "our tests": "We compared about 680 of our results with about 3 defects for each 100 sites, in PBEsol, with the dilute limit by another method and program, which they needn't match exactly. In hosts with ample carriers, about 530 defects with no spin gave a median of 0.99 times that limit, with four fifths between 0.78 and 1.22 times, and all between 0.3 and 2.5. Another 70 weak scatterers, whose limit is under 5 µΩ·cm, gave 0.8 to 2.3 times, and 34 that were run with spin 0.2 to 1.9. In semimetals and other hosts with few carriers, 46 gave 0.1 to 3.3 times. That leaves out the cases that we call unresolved and ten whose guests lay in another place, and no larger amount was compared. The functionals share these errors, so their spread is no bound on them.", "lab check": "This method narrowly passed its lab check on crystals. r²SCAN (or PBEsol, for three with moments) was off by a factor of 1.32 on average, where our limit for passing is 1.35, against the measured residual resistivities of 21 crystals with 2 to 26% of vacancies or solutes. It gave 0.6 to 1.3 times the measured value, but 3.5 times for one nitride whose perfect crystal is unstable. It put in the right order all ten pairs that differ only in amount, and whose measured values differ by over 20%. None had interstitials or exchanged atoms, and none was of NiAl, TiN, Ru, Mo, Rh or Ir.", "results": {"r²SCAN": {"the residual resistivity, in µΩ·cm": 23.6, "the same from each cell alone, µΩ·cm": [25.0, 24.5, 21.4], "the same from η of 0.2 to 0.6 eV, µΩ·cm": 26.3, "the same for the perfect crystal, which should give zero, µΩ·cm": 0.1, "states at the Fermi level, per eV and atom": 0.32, "the perfect crystal's states there": 0.31}, "PBEsol": {"the residual resistivity, in µΩ·cm": 21.6, "the same from each cell alone, µΩ·cm": [23.1, 21.6, 20.0], "the same from η of 0.2 to 0.6 eV, µΩ·cm": 23.9, "the same for the perfect crystal, which should give zero, µΩ·cm": 0.1, "states at the Fermi level, per eV and atom": 0.33, "the perfect crystal's states there": 0.32}, "LDA": {"the residual resistivity, in µΩ·cm": 21.3, "the same from each cell alone, µΩ·cm": [23.0, 21.1, 19.7], "the same from η of 0.2 to 0.6 eV, µΩ·cm": 23.6, "the same for the perfect crystal, which should give zero, µΩ·cm": 0.1, "states at the Fermi level, per eV and atom": 0.33, "the perfect crystal's states there": 0.32}}, "the methods' range, as % of their mean": 10, "the resistivity over the number of defects for each 100 of all the sites, µΩ·cm": {"r²SCAN": 2.0, "PBEsol": 1.8, "LDA": 1.8}, "each element's rough share of the states at the Fermi level within the atoms' spheres, in r²SCAN, %": {"Zr": 84, "N": 12, "O": 4}, "the relaxed cells, in PBEsol": {"density, g/cm³": 7.43, "the perfect crystal's density, g/cm³": 7.4, "swelling over the perfect crystal with as many sites, % by volume (unsure by 0.5 points or more)": 0.0, "the largest principal strain of any cell against the perfect crystal, at equal volumes, % (unsure by up to 2 points)": 0.2, "rms move of the atoms from their sites, Å": 0.05, "shortest and typical distance from an atom of the first element to the nearest of the second, Å": {"O–O": [3.1, 3.15], "O–N": [3.1, 3.18], "O–Zr": [2.25, 2.28], "N–N": [3.18, 3.2], "N–Zr": [2.18, 2.22], "Zr–Zr": [3.02, 3.13]}}, "the first cell": {"vectors, Å": [[6.84, -9.105, 6.831], [-11.389, -6.832, -0.015], [4.549, -6.845, -11.396]], "atoms, Å": [["N", -2.25, -18.22, -4.59], ["N", -2.27, -9.13, -9.14], ["N", 6.83, -15.96, -2.3], ["N", 2.28, -11.38, -6.83], ["N", 4.54, -9.11, -6.83], ["N", -4.55, -13.68, -6.85], ["N", 2.26, -13.69, -4.55], ["N", 4.56, -11.39, -4.56], ["N", -4.58, -15.95, -4.57], ["N", 2.28, -15.94, -2.29], ["N", 4.57, -13.65, -2.28], ["N", -4.54, -9.11, -6.83], ["N", 4.57, -15.97, 0.0], ["N", 6.81, -13.63, -0.02], ["N", -2.26, -11.37, -6.87], ["N", -0.01, -9.12, -6.85], ["N", 2.3, -6.85, -6.81], ["N", -6.86, -11.38, -6.88], ["N", -2.26, -13.71, -4.56], ["N", -0.02, -11.37, -4.57], ["N", -4.57, -11.39, -4.56], ["N", 2.25, -11.38, -2.31], ["N", 4.57, -9.12, -2.28], ["N", -4.58, -13.68, -2.31], ["N", -0.02, -15.94, -0.01], ["N", 2.3, -13.65, 0.03], ["N", -4.57, -15.91, -0.01], ["N", -4.54, -6.85, -4.56], ["N", -2.28, -15.94, 2.25], ["N", -0.01, -6.87, -4.57], ["N", 2.29, -4.56, -4.56], ["N", -6.84, -9.12, -4.55], ["N", -2.26, -11.36, -2.3], ["N", 2.29, -6.85, -2.31], ["N", -2.26, -13.69, -0.03], ["N", 0.0, -11.39, 0.0], ["N", 2.29, -9.12, 0.02], ["N", 4.55, -6.83, 0.0], ["N", -4.56, -11.4, -0.01], ["N", 0.02, -13.67, 2.27], ["N", 4.55, -9.08, 2.27], ["N", -4.55, -13.66, 2.27], ["N", -6.83, -6.84, -2.3], ["N", 2.27, -13.65, 4.52], ["N", 4.59, -11.41, 4.57], ["N", -4.56, -15.92, 4.54], ["N", -4.58, -9.12, -2.29], ["N", -2.26, -6.86, -2.29], ["N", -9.12, -9.13, -2.31], ["N", -2.29, -9.1, 0.01], ["N", -0.01, -6.83, 0.0], ["N", 2.27, -4.57, -0.02], ["N", -6.83, -9.09, -0.01], ["N", -2.27, -11.38, 2.27], ["N", 0.01, -9.12, 2.27], ["N", 2.26, -6.83, 2.27], ["N", -6.82, -11.4, 2.28], ["N", -2.26, -13.68, 4.54], ["N", 0.02, -11.39, 4.54], ["N", 2.27, -9.11, 4.54], ["N", 4.56, -6.83, 4.55], ["N", -0.01, -18.23, -6.87], ["N", -6.83, -4.58, 0.01], ["N", -0.01, -20.5, -4.56], ["N", -2.28, -4.55, 0.01], ["N", 0.01, -2.27, -0.01], ["N", -2.27, -6.83, 2.26], ["N", -0.01, -4.55, 2.28], ["N", -4.57, -15.95, -9.15], ["N", 2.29, -15.94, -6.86], ["N", 4.55, -13.67, -6.84], ["N", 6.82, -11.41, -6.84], ["N", 2.26, -18.2, -4.56], ["N", 4.57, -15.96, -4.57], ["N", 6.83, -13.67, -4.54], ["N", 2.28, -9.12, -9.15], ["N", 4.54, -6.82, -9.13], ["N", -4.56, -11.4, -9.13], ["N", -0.02, -13.69, -6.84], ["O", 9.15, -13.64, -2.28], ["O", -0.05, -18.23, -2.31], ["O", -0.01, -15.93, -4.53], ["O", 6.75, -11.45, -2.3], ["O", -2.23, -15.88, -2.31], ["O", -2.19, -18.25, -0.05], ["O", 2.3, -9.11, -4.55], ["O", 4.54, -6.84, -4.56], ["O", -0.01, -13.72, -2.34], ["O", 4.59, -11.43, 0.04], ["O", 4.6, -13.6, 2.27], ["O", 6.82, -11.44, 2.27], ["O", -2.26, -9.1, -4.55], ["O", 0.0, -9.13, -2.32], ["O", -6.83, -11.42, -2.32], ["O", 2.29, -11.4, 2.26], ["O", -0.02, -4.53, -2.32], ["O", 6.83, -18.24, -4.54], ["O", 9.11, -15.92, -4.56], ["O", -4.58, -6.85, 0.06], ["O", -9.13, -6.82, -0.03], ["O", -4.6, -9.06, 2.28], ["O", -2.27, -15.91, -6.89], ["O", -2.24, -13.71, -9.11], ["O", -0.05, -11.38, -9.14], ["Zr", 6.83, -13.69, -6.83], ["Zr", 2.28, -20.44, -4.58], ["Zr", 4.49, -18.26, -4.58], ["Zr", 6.78, -15.89, -4.59], ["Zr", 9.11, -13.59, -4.61], ["Zr", 0.07, -13.65, -9.02], ["Zr", 2.3, -11.4, -9.12], ["Zr", 4.57, -9.1, -9.13], ["Zr", -2.28, -18.26, -6.85], ["Zr", 0.07, -15.96, -6.83], ["Zr", 2.26, -13.66, -6.85], ["Zr", 4.55, -11.4, -6.84], ["Zr", 0.0, -18.27, -4.65], ["Zr", 2.34, -15.95, -4.57], ["Zr", 4.55, -13.66, -4.56], ["Zr", 6.86, -11.4, -4.61], ["Zr", 0.09, -20.54, -2.29], ["Zr", 2.31, -18.22, -2.29], ["Zr", 4.54, -15.95, -2.28], ["Zr", 6.8, -13.75, -2.27], ["Zr", -4.6, -13.68, -9.07], ["Zr", -2.38, -11.36, -9.14], ["Zr", 0.01, -9.05, -9.05], ["Zr", 2.27, -6.89, -9.06], ["Zr", -4.61, -15.95, -6.86], ["Zr", -2.28, -13.59, -6.79], ["Zr", 0.01, -11.41, -6.79], ["Zr", 2.28, -9.11, -6.91], ["Zr", 4.56, -6.84, -6.9], ["Zr", -2.37, -15.98, -4.58], ["Zr", 0.0, -13.59, -4.66], ["Zr", 2.26, -11.45, -4.55], ["Zr", 4.63, -9.18, -4.55], ["Zr", -2.35, -18.17, -2.35], ["Zr", 0.08, -15.98, -2.2], ["Zr", 2.33, -13.66, -2.26], ["Zr", 4.47, -11.37, -2.33], ["Zr", 0.08, -18.21, 0.02], ["Zr", 2.28, -15.93, -0.01], ["Zr", 4.55, -13.75, -0.06], ["Zr", 6.91, -11.35, -0.04], ["Zr", -4.56, -11.4, -6.84], ["Zr", -2.3, -9.12, -6.9], ["Zr", 0.01, -6.83, -6.84], ["Zr", 2.25, -4.62, -6.78], ["Zr", -4.5, -13.66, -4.59], ["Zr", -2.29, -11.46, -4.58], ["Zr", 0.02, -9.11, -4.65], ["Zr", 2.21, -6.78, -4.56], ["Zr", -4.58, -15.94, -2.28], ["Zr", -2.35, -13.59, -2.3], ["Zr", 0.01, -11.41, -2.28], ["Zr", 2.34, -9.11, -2.21], ["Zr", 4.55, -6.91, -2.22], ["Zr", -2.31, -15.92, 0.04], ["Zr", 0.03, -13.66, 0.02], ["Zr", 2.22, -11.39, -0.09], ["Zr", 4.57, -9.08, 0.0], ["Zr", -2.23, -18.23, 2.29], ["Zr", 0.01, -15.95, 2.24], ["Zr", 2.25, -13.74, 2.28], ["Zr", 4.56, -11.29, 2.37], ["Zr", -6.84, -11.34, -4.66], ["Zr", -4.62, -9.12, -4.55], ["Zr", -2.26, -6.8, -4.55], ["Zr", 0.06, -4.65, -4.64], ["Zr", -4.48, -11.4, -2.29], ["Zr", -2.35, -9.11, -2.21], ["Zr", 0.01, -6.83, -2.29], ["Zr", 2.27, -4.58, -2.3], ["Zr", -4.55, -13.66, -0.03], ["Zr", -2.27, -11.39, -0.02], ["Zr", 0.0, -9.11, 0.03], ["Zr", 2.25, -6.83, -0.03], ["Zr", -4.56, -15.9, 2.25], ["Zr", -2.26, -13.66, 2.26], ["Zr", -0.06, -11.39, 2.27], ["Zr", 2.29, -9.06, 2.27], ["Zr", 4.55, -6.84, 2.27], ["Zr", -2.28, -15.95, 4.47], ["Zr", 0.02, -13.67, 4.56], ["Zr", 2.31, -11.38, 4.56], ["Zr", 4.55, -9.12, 4.5], ["Zr", -6.85, -9.06, -2.26], ["Zr", -4.54, -6.82, -2.31], ["Zr", -2.35, -4.58, -2.23], ["Zr", 0.0, -2.19, -2.22], ["Zr", -6.84, -11.37, 0.04], ["Zr", -4.57, -9.19, -0.07], ["Zr", -2.22, -6.81, -0.03], ["Zr", -0.01, -4.56, 0.04], ["Zr", -4.54, -11.42, 2.28], ["Zr", -2.24, -9.1, 2.26], ["Zr", -0.02, -6.83, 2.27], ["Zr", 2.28, -4.55, 2.28], ["Zr", -4.54, -13.66, 4.56], ["Zr", -2.28, -11.38, 4.55], ["Zr", 0.0, -9.11, 4.54], ["Zr", -9.11, -9.18, -0.03], ["Zr", -6.85, -6.83, -0.06], ["Zr", -4.56, -4.57, -0.09], ["Zr", -2.22, -2.33, -0.03], ["Zr", 11.38, -15.94, -4.56], ["Zr", -6.92, -9.17, 2.18]]}, "run_times": ["relaxations with the learned potential PET-MAD, and not DFT, 4 runs (208 atoms): 26 to 35 s each on 4 vCPUs (AMD EPYC).", "PBEsol relaxation, in VASP, 6 runs (208 atoms): 927 to 5,895 s each on 32 vCPUs (AMD EPYC, Intel Xeon).", "r²SCAN single point with optical matrix elements, in VASP, 6 runs (208 atoms): 1,809 to 3,632 s each on 32 vCPUs (AMD EPYC, Intel Xeon).", "PBEsol single point with optical matrix elements, in VASP, 6 runs (208 atoms): 1,784 to 2,502 s each on 32 vCPUs (AMD EPYC, Intel Xeon).", "LDA single point with optical matrix elements, in VASP, 6 runs (208 atoms): 1,747 to 2,506 s each on 32 vCPUs (AMD EPYC, Intel Xeon)."]}